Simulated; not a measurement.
{"material": "amorphous Zr₀.₉Al₀.₁O₁.₉₅ on 3C-SiC", "family": "amorphous insulators on silicon, germanium and other cubic channels", "design": {"channel": "3C-SiC", "host": "Zr", "guest": "Al", "share": 0.1, "nitrogen": 0}, "what": "one cell of amorphous Zr₀.₉Al₀.₁O₁.₉₅", "formula": "Al4Zr31O68", "method": "Quenched from the melt with the learned potential PET-MAD, which also gave the vibrations, and relaxed with its cell in r²SCAN (our DFT code). The gap with vibrations is from one snapshot, so its difference from the gap at rest is noisy. A gap is at Γ. It passes over one filled level for every 20 anions, and up to as many empty ones that are spread over fewer than ten atoms. The optical permittivity is from r²SCAN in VASP.", "check_against_measurements": {"summary": "This method failed its check, against internal photoemission from one group on 12 channels and photoemission from seven groups on silicon. Between channels, a change in the insulator's conduction edge over the channel's valence edge was 0.68 eV off (root mean square), where 0.5 was allowed and predicting no change gives 0.70. A change of insulator was 0.69 eV off for electrons, against 0.64, and 0.87 for holes, against 0.92. Without silica, both were about twice as far off as predicting no change. Against internal photoemission, the conduction edges of insulators other than silica lay 0.5 eV too low on silicon, on average, and 0.5 eV too high on germanium. Barriers for holes were 0.7 eV too high on average, and Al₂O₃'s and HfO₂'s on silicon 0.9 to 2.3 eV too high. Nine of the alloy channels weren't compared, SiGe among them. The channel's gap, which the barrier for electrons subtracts, is unchecked, as are the density, the permittivity and the bonds.", "properties": {}}, "caveats": ["By our own rule, a cell is partly crystallised if its cations' strongest Bragg peak is over half a perfect crystal's. Glassy ones have 0.15 to 0.4 of it, and some lie between.", "The hybrid's gaps of these glasses can miss those of real films by about 2 eV either way. Silica's is 9.9 eV against a measured 8.9 (Afanas'ev and Stesmans, 2000)."], "quench_ps": 13.8, "partly_crystallised": false, "density_g_cm3": 5.123, "optical_permittivity_zz": 4.375, "gap_ev": {"r2scan": 4.307, "hse06": 5.396, "dielectric_dependent_pbe0": 5.959, "dielectric_dependent_pbe0_with_vibrations": 5.606}, "cations": {"Al": {"anions_around": 4.5, "median_bond_angstrom": 1.808}, "Zr": {"anions_around": 6.613, "median_bond_angstrom": 2.136}}, "largest_force_left_ev_angstrom": 0.035, "structure_from_learned_potential": {"lattice_angstrom": [[10.936, 0.0, 0.0], [0.0, 10.936, 0.0], [0.0, 0.0, 10.936]], "sites_fractional": [["Al", 0.0109, 0.9967, 0.4816], ["Zr", 0.5717, 0.6148, 0.2906], ["O", 0.7188, 0.5715, 0.5465], ["O", 0.6556, 0.7896, 0.624], ["O", 0.992, 0.4857, 0.9573], ["O", 0.2594, 0.1088, 0.7477], ["O", 0.9761, 0.02, 0.9638], ["Zr", 0.3156, 0.9105, 0.1051], ["O", 0.9441, 0.2143, 0.1112], ["O", 0.7827, 0.9424, 0.8571], ["Al", 0.2212, 0.0942, 0.3517], ["O", 0.5223, 0.4651, 0.4154], ["Zr", 0.8001, 0.7497, 0.5095], ["O", 0.4634, 0.5525, 0.9102], ["Zr", 0.0462, 0.5459, 0.3351], ["Zr", 0.6091, 0.6133, 0.6944], ["Zr", 0.0257, 0.0327, 0.1559], ["O", 0.3659, 0.5605, 0.299], ["O", 0.2418, 0.7805, 0.684], ["O", 0.9321, 0.1322, 0.5258], ["Zr", 0.4627, 0.8813, 0.3696], ["O", 0.776, 0.3013, 0.6032], ["Zr", 0.7565, 0.0916, 0.4591], ["O", 0.9159, 0.7644, 0.6823], ["O", 0.7225, 0.4826, 0.2913], ["Zr", 0.0796, 0.7041, 0.6028], ["O", 0.8917, 0.7561, 0.0039], ["O", 0.068, 0.0243, 0.3363], ["O", 0.5712, 0.4162, 0.6911], ["O", 0.607, 0.0819, 0.8477], ["O", 0.6863, 0.0463, 0.6239], ["Al", 0.5341, 0.1796, 0.0916], ["O", 0.0634, 0.9753, 0.7465], ["Zr", 0.7937, 0.117, 0.9384], ["O", 0.3506, 0.1979, 0.4097], ["Zr", 0.4581, 0.3852, 0.8342], ["Zr", 0.3552, 0.5842, 0.5025], ["O", 0.3342, 0.7536, 0.9943], ["O", 0.2203, 0.5489, 0.9453], ["O", 0.4844, 0.7088, 0.4412], ["O", 0.4302, 0.9299, 0.7787], ["Zr", 0.0981, 0.1236, 0.8558], ["Zr", 0.8072, 0.3364, 0.1827], ["O", 0.8561, 0.9267, 0.4582], ["O", 0.7286, 0.5515, 0.8252], ["O", 0.5914, 0.0229, 0.3615], ["Zr", 0.2957, 0.6764, 0.8255], ["O", 0.1832, 0.6269, 0.4579], ["O", 0.3121, 0.4057, 0.51], ["O", 0.9686, 0.4279, 0.2004], ["O", 0.8583, 0.9643, 0.1851], ["O", 0.9566, 0.4219, 0.4511], ["Zr", 0.3529, 0.3735, 0.3053], ["O", 0.1772, 0.1686, 0.2046], ["Zr", 0.6319, 0.2125, 0.6926], ["Zr", 0.6915, 0.4009, 0.4564], ["O", 0.3265, 0.9841, 0.2862], ["O", 0.9526, 0.6711, 0.2176], ["O", 0.5906, 0.2288, 0.4915], ["Zr", 0.6352, 0.6025, 0.9898], ["O", 0.3869, 0.9424, 0.5211], ["O", 0.449, 0.2095, 0.7122], ["Zr", 0.288, 0.2496, 0.6063], ["O", 0.1357, 0.8875, 0.1282], ["O", 0.4979, 0.2448, 0.235], ["O", 0.1672, 0.5742, 0.7105], ["O", 0.4219, 0.6203, 0.678], ["O", 0.3039, 0.3978, 0.1258], ["Zr", 0.9586, 0.3112, 0.5859], ["Zr", 0.8207, 0.7884, 0.1844], ["Zr", 0.2481, 0.9549, 0.6358], ["O", 0.9539, 0.443, 0.7256], ["O", 0.7735, 0.249, 0.3468], ["O", 0.5219, 0.5363, 0.1304], ["O", 0.7104, 0.7491, 0.3443], ["O", 0.6635, 0.7203, 0.1212], ["O", 0.2993, 0.3795, 0.761], ["O", 0.1043, 0.8762, 0.5316], ["O", 0.1839, 0.1027, 0.519], ["O", 0.6977, 0.1891, 0.0848], ["O", 0.9555, 0.6633, 0.4641], ["Zr", 0.9542, 0.8576, 0.8446], ["Zr", 0.6181, 0.9058, 0.7668], ["Al", 0.505, 0.161, 0.3727], ["Zr", 0.0453, 0.6477, 0.0364], ["O", 0.1633, 0.6042, 0.1745], ["O", 0.6025, 0.7406, 0.8507], ["O", 0.1465, 0.2852, 0.9476], ["O", 0.1011, 0.7474, 0.8865], ["O", 0.1685, 0.3896, 0.3145], ["O", 0.4628, 0.2543, 0.9644], ["Zr", 0.4047, 0.0857, 0.8756], ["Zr", 0.117, 0.3267, 0.1344], ["O", 0.429, 0.7795, 0.2128], ["O", 0.7513, 0.4524, 0.038], ["Zr", 0.3369, 0.5871, 0.1058], ["O", 0.7049, 0.2808, 0.8519], ["Zr", 0.1228, 0.4293, 0.8191], ["Zr", 0.8363, 0.4109, 0.8673], ["O", 0.9209, 0.2173, 0.8432], ["O", 0.463, 0.0342, 0.0587], ["O", 0.2428, 0.036, 0.9647], ["O", 0.1145, 0.2764, 0.6854]]}, "structure_after_r2scan": {"lattice_angstrom": [[10.888, 0.028, -0.285], [0.028, 10.982, 0.079], [-0.285, 0.079, 10.916]], "sites_fractional": [["Al", 0.0293, 0.0001, 0.4956], ["Zr", 0.5588, 0.611, 0.2776], ["O", 0.7167, 0.5742, 0.5407], ["O", 0.6615, 0.795, 0.6218], ["O", 0.9996, 0.4625, 0.9616], ["O", 0.2786, 0.1006, 0.7429], ["O", 0.0014, 0.0302, 0.9588], ["Zr", 0.3302, 0.9107, 0.1074], ["O", 0.9376, 0.2139, 0.1144], ["O", 0.8044, 0.9298, 0.868], ["Al", 0.2305, 0.0845, 0.3526], ["O", 0.5122, 0.4446, 0.3973], ["Zr", 0.8024, 0.7453, 0.5119], ["O", 0.494, 0.5625, 0.8633], ["Zr", 0.0483, 0.5482, 0.3421], ["Zr", 0.6003, 0.6245, 0.692], ["Zr", 0.0365, 0.0345, 0.1596], ["O", 0.3561, 0.5552, 0.2957], ["O", 0.2017, 0.8073, 0.7477], ["O", 0.9414, 0.1384, 0.5187], ["Zr", 0.4825, 0.8679, 0.3786], ["O", 0.7772, 0.3148, 0.6118], ["Zr", 0.7651, 0.0876, 0.4612], ["O", 0.9287, 0.7692, 0.6767], ["O", 0.712, 0.4835, 0.2863], ["Zr", 0.0912, 0.7031, 0.5993], ["O", 0.8205, 0.71, 0.0228], ["O", 0.0717, 0.0162, 0.3402], ["O", 0.5152, 0.467, 0.6383], ["O", 0.6294, 0.084, 0.8573], ["O", 0.7123, 0.0423, 0.6321], ["Al", 0.533, 0.1843, 0.0965], ["O", 0.0507, 0.9998, 0.7234], ["Zr", 0.8067, 0.095, 0.9721], ["O", 0.3545, 0.191, 0.4156], ["Zr", 0.4689, 0.3859, 0.828], ["Zr", 0.3747, 0.5623, 0.5088], ["O", 0.335, 0.7514, 0.9967], ["O", 0.2563, 0.5316, 0.9338], ["O", 0.4935, 0.6884, 0.4417], ["O", 0.4493, 0.9349, 0.7715], ["Zr", 0.1243, 0.1192, 0.8501], ["Zr", 0.7976, 0.3411, 0.1854], ["O", 0.8682, 0.9272, 0.4596], ["O", 0.7389, 0.5643, 0.8111], ["O", 0.6002, 0.0201, 0.3672], ["Zr", 0.3116, 0.6737, 0.8253], ["O", 0.1904, 0.6165, 0.4656], ["O", 0.2987, 0.3935, 0.5005], ["O", 0.9548, 0.4431, 0.1932], ["O", 0.8524, 0.969, 0.1407], ["O", 0.9602, 0.4224, 0.4493], ["Zr", 0.3442, 0.3646, 0.3041], ["O", 0.1759, 0.1687, 0.2074], ["Zr", 0.6518, 0.2048, 0.6984], ["Zr", 0.6838, 0.4031, 0.4571], ["O", 0.3477, 0.9881, 0.2895], ["O", 0.9376, 0.6881, 0.2347], ["O", 0.5988, 0.2191, 0.4991], ["Zr", 0.6464, 0.6171, 0.9872], ["O", 0.4014, 0.9224, 0.5241], ["O", 0.4662, 0.2141, 0.7096], ["Zr", 0.2923, 0.2445, 0.6054], ["O", 0.1545, 0.9034, 0.1345], ["O", 0.4919, 0.2388, 0.2385], ["O", 0.171, 0.5798, 0.7188], ["O", 0.4023, 0.6749, 0.6627], ["O", 0.2878, 0.3942, 0.1272], ["Zr", 0.9595, 0.3127, 0.5853], ["Zr", 0.7972, 0.7972, 0.1887], ["Zr", 0.2725, 0.9419, 0.6408], ["O", 0.9601, 0.4344, 0.7315], ["O", 0.7705, 0.254, 0.3515], ["O", 0.5042, 0.5443, 0.1084], ["O", 0.695, 0.7676, 0.3497], ["O", 0.6347, 0.7237, 0.1359], ["O", 0.3016, 0.3708, 0.7509], ["O", 0.1278, 0.869, 0.53], ["O", 0.1929, 0.0899, 0.5208], ["O", 0.6947, 0.1999, 0.0866], ["O", 0.9571, 0.6574, 0.4711], ["Zr", 0.9747, 0.8675, 0.8289], ["Zr", 0.6392, 0.9085, 0.766], ["Al", 0.5061, 0.1531, 0.377], ["Zr", 0.9848, 0.6227, 0.0557], ["O", 0.1398, 0.5991, 0.1681], ["O", 0.61, 0.754, 0.8534], ["O", 0.1392, 0.2754, 0.9452], ["O", 0.0505, 0.7371, 0.9354], ["O", 0.1552, 0.3873, 0.3087], ["O", 0.4588, 0.2547, 0.9638], ["Zr", 0.4265, 0.0838, 0.8748], ["Zr", 0.102, 0.3329, 0.1314], ["O", 0.4241, 0.7761, 0.224], ["O", 0.752, 0.455, 0.0295], ["Zr", 0.315, 0.5888, 0.1097], ["O", 0.6492, 0.3412, 0.8216], ["Zr", 0.1331, 0.4252, 0.8213], ["Zr", 0.827, 0.4099, 0.859], ["O", 0.8506, 0.2165, 0.8455], ["O", 0.4801, 0.0332, 0.0611], ["O", 0.2631, 0.0294, 0.9546], ["O", 0.1147, 0.2635, 0.6902]]}, "run_times": ["r²SCAN and HSE06 on the channel's crystal in our DFT code (8 atoms): 9 s on 16 vCPUs (AMD EPYC).", "melt, quench and vibrations of the glass with PET-MAD, 6 runs (103 atoms): 2,084 to 2,220 s each on 4 vCPUs (AMD EPYC).", "r²SCAN relaxation of the glass in our DFT code, 6 runs (103 atoms): 127 to 911 s each on 16 vCPUs (AMD EPYC, Intel Xeon).", "levels of the glass in our DFT code, once with HSE06 and twice with dielectric-dependent PBE0, 6 runs (103 atoms): 203 to 425 s each on 16 vCPUs (AMD EPYC, Intel Xeon).", "melt and quench of the insulator on the channel with PET-MAD, 10 runs (221 atoms): 503 to 1,249 s each on 16 vCPUs (AMD EPYC, Intel Xeon).", "r²SCAN relaxation of the stack in our DFT code, 10 runs (221 atoms): 75 to 328 s each on 16 vCPUs (AMD EPYC, Intel Xeon)."]}